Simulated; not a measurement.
{"formula": "SiP", "space_group": "R3m", "property": "spin–orbit splittings at the band edges", "method": {"name": "r²SCAN with spin–orbit coupling", "program": "dft", "known_error": "In our tests on 11 semiconductors with no atom heavier than tellurium, r²SCAN's split-off energies were typically 5% under the measured ones (in Carrier and Wei, arXiv:cond-mat/0403409), while its gaps are usually too narrow, and its spin splittings have had only one test against measurement (Sakano et al., arXiv:1205.3005)."}, "notes": ["The bands, and so the gap, were made self-consistent with spin–orbit coupling, with no atom moved.", "Coordinates of k are in the reciprocal axes of the conventional cell."], "caution": "The crystal's structure or ground state is in some doubt; see the notes after the results.", "structure": {"cell": {"a": 3.514, "c": 23.07}, "sites": [["Si", "3a", 0, 0, 0], ["Si", "3a", 0, 0, 0.1024], ["P", "3a", 0, 0, 0.29], ["P", "3a", 0, 0, 0.4791]], "relaxed_in": "r²SCAN+rVV10", "starting_structure": "a calculated one from the Alexandria database"}, "values": {"r²SCAN_gap_without_the_coupling_eV": 0.52, "r²SCAN_gap_with_the_coupling_eV": 0.52, "valence_top_at": "zone-boundary point k = (0, 0, 1.5)", "conduction_bottom_at": "zone-boundary point k = (0.5, 0, 0.5)", "valence_spin_splitting_meV": 0, "valence_spin_splitting_coefficient_α_eV_Å": "under 0.05", "conduction_spin_splitting_meV": 0, "conduction_spin_splitting_coefficient_α_eV_Å": "under 0.05"}, "measured": ["Measured on SiP (Cmc21): band gap 1.71 eV."], "ground_state": {"method": "r²SCAN+rVV10", "program": "dft", "energy_above_hull_meV_per_atom": 0, "magnetic_order": "none"}, "notes_on_the_results": {"notes": ["Without the coupling, neither edge is a threefold level that lies clear of the other bands, so no split-off energy is given.", "Spins at the valence edge: the band's two branches lie within 1 meV of each other. Near the zone-boundary point k = (0, 0, 1.5) they have no splitting that is linear in k, or one with a coefficient under 0.05 eV Å.", "Spins at the conduction edge: the band's two branches lie within 1 meV of each other. Near the zone-boundary point k = (0.5, 0, 0.5) they have no splitting that is linear in k, or one with a coefficient under 0.05 eV Å. The fit gives about 0.010, which is too small to be resolved here.", "The remaining notes are on the crystal's structure and ground state.", "In r²SCAN+rVV10, a gap as narrow as this crystal's is often half the real one, or less."]}, "run_times": {"this_property": ["r²SCAN single point, 2 runs (4 atoms): 4 s (121 k-points) and 7 s (578 k-points) on 4 vCPUs (AMD EPYC).", "r²SCAN single point with band energies, 3 runs (4 atoms, 338 k-points): from 6 s (bands at 30 k-points) to 10 s (bands at 157 k-points) on 4 vCPUs (AMD EPYC), summing to 22 s.", "r²SCAN+SOC single point with band energies (4 atoms, 242 k-points, with a search for the band edges over many further k-points): 9 s on 16 vCPUs (AMD EPYC).", "Together these used 4.6 vCPU-minutes."]}}